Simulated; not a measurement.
{"material": "amorphous SnO₂", "defect": "interstitial Li", "method": "These results are calculated by density functional theory, in the hybrid HSE06 unless a key names another functional. The film is modelled by 6 periodic cells, with no surface, which were chosen from 8 for a low energy and a wide gap. First the learned potential PET-MAD-S 1.6 quenched them from the melt at about 60 K/ps, with springs to keep hot anions from pairing. r²SCAN then aged each by keeping whichever of over 100 local disturbances lowered it, and r²SCAN+rVV10 relaxed it to zero stress. Plain r²SCAN then relaxed its atoms once more. Each site is a random hollow of a cell. The film only relaxes about the defect, and isn't melted or annealed with it, so an impurity that was there during growth may be bonded otherwise. The search can move the defect by a bond or more, and to another place at each charge. Our plane-wave PAW DFT code relaxed each charge at fixed volume and spin, first in r²SCAN (500 eV) from distorted starts and from the neighbouring charges' structures, and then in HSE06 (450 eV) from the best of those, at the k-point (¼, ¼, ¼), with Γ too for the band edges. Spin–orbit coupling and zero-point motion are left out. Charged cells have Kumagai and Oba's correction, and vertical levels that of Gake et al., both in our own code, with the film's dielectric constants from perturbation theory in r²SCAN, at Γ in one to three of its cells.", "known_error": "In our tests, mostly on vacancies, H and main-group guests in oxides and nitrides, a site's thermodynamic level in HSE06 moved by 0.05 eV in VASP at the same structures (root mean square), by 0.2 in a cell four times as large, and by 0.2 with 60% more starts, which moved a mean of six sites by 0.1. Most hardly moved, and a few by 1 eV or more. Those starts moved HSE06's vertical levels by 0.4 eV, and formation energies in both HSE06 and r²SCAN by 0.2, apart from two sites in Si₃N₄. Where we compared them, HSE06's gaps of such cells lay from about 1.5 eV under measured ones (SiO₂ and AlN) to about 1 over (Nb₂O₅), so whether a level near an edge is in a real film's gap isn't settled.", "check_against_measurements": "In HSE06, eleven vertical levels in amorphous oxides were 0.9 eV from measured absorption, photoemission and detrapping energies (root mean square), which misses our bar of 0.6, though an absorption also has the attraction that these leave out. The error in a change was 1.2 eV, against 2.1 for predicting none. HSE06's thermodynamic levels in two silicate glasses failed against redox potentials in melts: under 80% of pairs were in order, and changes were worse than predicting none. A melt compensates each charge and these cells don't, and the errors follow the defect's charge, by about 1 eV for each unit.", "definitions": "A level is the Fermi level at which two relaxed charges are equal in energy, whatever barrier lies between them. A vertical level keeps the atoms of its first charge, and has no attraction between electron and hole. Each method's edges are its own highest filled and lowest empty levels of the same cell with nothing added. They can be tail states, and they and the film's own traps can lie on the miscoordinated atoms that a fast quench leaves. U is the level at which a charge gains an electron less that at which it loses one. It is given only at sites where every carrier is on or beside the defect, and the spin on the Li changes in both steps with no bond between anions made or broken, so its mean needn't be the difference of the mean levels. A carrier counts as spread if under about half of it lies in a sphere of 15 atoms' volume. So small a cell can't hold a shallow, hydrogen-like state. A state with no unpaired electron is spin-restricted. Each method has its own state of each charge, which is the lowest that it found, except that one with a spread carrier has to be 0.7 eV lower to count, and one with a carrier trapped elsewhere 0.5 eV. Charges that weren't tried can be lower, as the film itself can trap further carriers. A bond is any contact within 0.45 Å of the covalent radii's sum that no third atom bridges at over 80°. Formation energies have the Fermi level at the method's own valence edge, and exchange atoms with bcc Li. They leave out what the glass itself gained, where undoing the defect shows a gain. If the Li held all the change, its formal valence would be the charge.", "charges_tried": ["+1", "0"], "sites": 6, "levels": [{"charges": "+1/0", "above_valence_edge_in_hse06_ev": null, "below_conduction_edge_in_hse06_ev": null, "above_valence_edge_by_site_in_hse06_ev": [null, null, null, null, null, null], "notes_on_hse06": ["At all 6 sites there is no value, as a carrier is spread over the cell at charge 0."]}], "states_in_hse06": [{"charge": "+1", "sites_where_it_is_the_lowest_of_the_charges_tried_somewhere_in_the_gap": 6, "sites_by_unpaired_electrons": {"0": 6}, "bonds_of_the_added_Li": {"O": {"mean_number": 4.0, "mean_length_angstrom": 1.99}}, "formation_energy_in_r2scan_ev": {"mean": -4.39, "standard_deviation": 0.55, "sites": 6}}, {"charge": "0", "sites_by_where_its_carriers_lie": {"some spread over the cell": 6}, "sites_where_it_is_the_lowest_of_the_charges_tried_somewhere_in_the_gap": 0}], "film": {"cells": 6, "atoms_in_a_cell": {"O": 70, "Sn": 35}, "atoms_of_all_its_cells_by_number_of_bonds_in_r2scan": {"O": {"2": 32, "3": 369, "4": 19}, "Sn": {"5": 31, "6": 161, "7": 18}}, "density_in_r2scan_rvv10_g_per_cm3": 6.65, "static_dielectric_constant_in_r2scan": 14.85, "electronic_dielectric_constant_in_r2scan": 4.44, "gap_in_hse06_ev": 2.31, "gap_in_r2scan_ev": 1.22, "cells_found_to_trap_one_hole_stably_with_nothing_added_in_hse06": "6 of 6", "level_of_that_hole_above_valence_edge_in_hse06_ev": {"mean": 0.95, "standard_deviation": 0.16, "sites": 6}, "cells_found_to_trap_one_electron_stably_with_nothing_added_in_hse06": "0 of 6"}, "run_times": ["a batch of r²SCAN relaxations in our DFT code, 44 runs (105 to 106 atoms): 14 to 892 s each on 16 vCPUs (AMD EPYC).", "a batch of r²SCAN single points in our DFT code, 6 runs (105 atoms): 9 to 14 s each on 16 vCPUs (AMD EPYC).", "a batch of HSE06 relaxations in our DFT code, 24 runs (105 to 106 atoms): 62 to 1,064 s each on 16 vCPUs (AMD EPYC, Intel Xeon).", "a batch of HSE06 single points in our DFT code, 6 runs (105 atoms): 34 to 45 s each on 16 vCPUs (AMD EPYC)."]}